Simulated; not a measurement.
{"material": "amorphous Al₀.₉Ga₀.₁O₁.₅ on InGaP₂", "family": "amorphous insulators on silicon, germanium and other cubic channels", "design": {"channel": "InGaP2", "host": "Al", "guest": "Ga", "share": 0.1, "nitrogen": 0}, "what": "one periodic stack of amorphous Al₀.₉Ga₀.₁O₁.₅ and InGaP₂(001), with two interfaces", "formula": "Al56Ga30In24O105P40", "method": "A stack is periodic, with two abrupt interfaces on InGaP₂(001), and has no native oxide, interlayer, hydrogen or fixed charge. Both of the channel's faces end in Ga and In. The insulator has just enough extra anions to take the electrons of the faces' cut bonds. The channel is an unstrained, ordered cell of eight atoms, and not a random alloy. The insulator was melted and quenched between the faces by the learned potential PET-MAD, with every mass set to 25 u, under restraints that keep the channel whole, its back bonds free of anions, the anions apart and the film unpolarised. Then r²SCAN relaxed it for up to about eight steps at one k-point, with the channel's inner planes held, and lined up the two sides by the potentials at their atoms. The insulator's edges are medians over 6 cells of the glass alone, which PET-MAD quenched and r²SCAN relaxed. They are from PBE0 with 1/ε∞ of exact exchange, in one snapshot of PET-MAD's zero-point and 300 K vibrations. The channel's edges are HSE06's at r²SCAN's lattice, with the valence edge raised as spin–orbit coupling raises r²SCAN's. The code is our DFT code, but for the channel's lattice and spin–orbit shift and the glass's ε∞, which are VASP's.", "check_against_measurements": {"summary": "This method failed its check, against internal photoemission from one group on 12 channels and photoemission from seven groups on silicon. Between channels, a change in the insulator's conduction edge over the channel's valence edge was 0.68 eV off (root mean square), where 0.5 was allowed and predicting no change gives 0.70. A change of insulator was 0.69 eV off for electrons, against 0.64, and 0.87 for holes, against 0.92. Without silica, both were about twice as far off as predicting no change. Against internal photoemission, the conduction edges of insulators other than silica lay 0.5 eV too low on silicon, on average, and 0.5 eV too high on germanium. Barriers for holes were 0.7 eV too high on average, and Al₂O₃'s and HfO₂'s on silicon 0.9 to 2.3 eV too high. Nine of the alloy channels weren't compared, SiGe among them. The channel's gap, which the barrier for electrons subtracts, is unchecked, as are the density, the permittivity and the bonds.", "properties": {}}, "caveats": ["The potential feels no long-range field, and it sets where the ions near the interface end up, and so the interface's dipole. Melting eight pairs again in r²SCAN moved their mean barriers by up to 0.7 eV, and the standard errors leave that out.", "A stack has a gap if r²SCAN gives it over 0.3 eV at its one k-point. The others are averaged in, and the mean is unsound if they are the majority.", "By our own rule, a cell is partly crystallised if its cations' strongest Bragg peak is over half a perfect crystal's. Glassy ones have 0.15 to 0.4 of it, and some lie between.", "The hybrid's gaps of these glasses can miss those of real films by about 2 eV either way. Silica's is 9.9 eV against a measured 8.9 (Afanas'ev and Stesmans, 2000)."], "this_stack": {"electron_barrier_ev": 1.379, "hole_barrier_ev": 3.679, "r2scan_gap_at_one_k_point_ev": 1.567}, "mean_of_all_stacks": {"electron_barrier_ev": 1.693, "hole_barrier_ev": 3.363, "percent_with_a_gap": 100.0}, "partly_crystallised": false, "strongest_bragg_peak_of_the_cations": 0.168, "mean_atom_of_the_channel_faces": {"bonds_to_insulator_anions": 2.375, "bonds_to_insulator_cations": 0.312, "bonds_along_the_face": 0.0, "share_with_under_four_bonds": 0.0}, "largest_force_left_ev_angstrom": 0.127, "quench_ps": 13.8, "structure_from_learned_potential": {"lattice_angstrom": [[11.355, 0.0, 0.0], [0.0, 11.355, 0.0], [0.0, 0.0, 31.809]], "sites_fractional": [["Ga", 0.0171, 0.0043, 0.4391], ["In", 0.2193, 0.2485, 0.4565], ["Ga", 0.005, 0.4676, 0.4637], ["In", 0.2696, 0.7747, 0.43], ["Ga", 0.4997, 0.9994, 0.4333], ["In", 0.73, 0.2185, 0.4615], ["Ga", 0.5003, 0.5018, 0.4505], ["In", 0.7355, 0.7153, 0.4532], ["P", 0.1138, 0.3782, 0.4033], ["P", 0.3841, 0.1466, 0.4032], ["P", 0.1109, 0.8776, 0.3915], ["P", 0.3927, 0.6194, 0.3998], ["P", 0.6226, 0.3705, 0.409], ["P", 0.8839, 0.1352, 0.4048], ["P", 0.6232, 0.8611, 0.4015], ["P", 0.8918, 0.6169, 0.4082], ["Ga", 0.9987, 0.2536, 0.3582], ["In", 0.2593, 0.0138, 0.3562], ["Ga", 0.9904, 0.7422, 0.3567], ["In", 0.2477, 0.4972, 0.3573], ["Ga", 0.5045, 0.2585, 0.3587], ["In", 0.755, 0.0023, 0.3589], ["Ga", 0.5043, 0.7485, 0.3555], ["In", 0.7525, 0.4987, 0.3607], ["P", 0.1144, 0.125, 0.3123], ["P", 0.3856, 0.375, 0.3123], ["P", 0.1144, 0.625, 0.3123], ["P", 0.3856, 0.875, 0.3123], ["P", 0.6144, 0.125, 0.3123], ["P", 0.8856, 0.375, 0.3123], ["P", 0.6144, 0.625, 0.3123], ["P", 0.8856, 0.875, 0.3123], ["Ga", 0.0, 0.0, 0.2677], ["In", 0.25, 0.25, 0.2677], ["Ga", 0.0, 0.5, 0.2677], ["In", 0.25, 0.75, 0.2677], ["Ga", 0.5, 0.0, 0.2677], ["In", 0.75, 0.25, 0.2677], ["Ga", 0.5, 0.5, 0.2677], ["In", 0.75, 0.75, 0.2677], ["P", 0.1144, 0.375, 0.2231], ["P", 0.3856, 0.125, 0.2231], ["P", 0.1144, 0.875, 0.2231], ["P", 0.3856, 0.625, 0.2231], ["P", 0.6144, 0.375, 0.2231], ["P", 0.8856, 0.125, 0.2231], ["P", 0.6144, 0.875, 0.2231], ["P", 0.8856, 0.625, 0.2231], ["Ga", 0.0, 0.25, 0.1785], ["In", 0.25, 0.0, 0.1785], ["Ga", 0.0, 0.75, 0.1785], ["In", 0.25, 0.5, 0.1785], ["Ga", 0.5, 0.25, 0.1785], ["In", 0.75, 0.0, 0.1785], ["Ga", 0.5, 0.75, 0.1785], ["In", 0.75, 0.5, 0.1785], ["P", 0.1144, 0.125, 0.1339], ["P", 0.3856, 0.375, 0.1339], ["P", 0.1144, 0.625, 0.1339], ["P", 0.3856, 0.875, 0.1339], ["P", 0.6144, 0.125, 0.1339], ["P", 0.8856, 0.375, 0.1339], ["P", 0.6144, 0.625, 0.1339], ["P", 0.8856, 0.875, 0.1339], ["Ga", 0.9982, 0.0022, 0.0879], ["In", 0.2474, 0.2538, 0.0886], ["Ga", 0.0043, 0.4993, 0.0904], ["In", 0.25, 0.7499, 0.0886], ["Ga", 0.5062, 0.9973, 0.0902], ["In", 0.7562, 0.2468, 0.0861], ["Ga", 0.5056, 0.4969, 0.0889], ["In", 0.7519, 0.7491, 0.0868], ["P", 0.1178, 0.3839, 0.0419], ["P", 0.3996, 0.1338, 0.0507], ["P", 0.1325, 0.8992, 0.0459], ["P", 0.381, 0.6126, 0.0459], ["P", 0.6324, 0.3856, 0.0412], ["P", 0.8882, 0.1191, 0.0336], ["P", 0.6147, 0.876, 0.0397], ["P", 0.9032, 0.6288, 0.0466], ["Ga", 0.0409, 0.235, 0.998], ["In", 0.2893, 0.0126, 0.9998], ["Ga", 0.0369, 0.7551, 0.0083], ["In", 0.252, 0.504, 0.9913], ["Ga", 0.5024, 0.2595, 0.0039], ["In", 0.7164, 0.0208, 0.9874], ["Ga", 0.4785, 0.7515, 0.0034], ["In", 0.7931, 0.4928, 0.9957], ["Al", 0.6996, 0.818, 0.654], ["O", 0.5083, 0.5233, 0.7105], ["Al", 0.6324, 0.2778, 0.811], ["O", 0.1061, 0.525, 0.7714], ["O", 0.712, 0.765, 0.6006], ["O", 0.3531, 0.8419, 0.9806], ["O", 0.0549, 0.1813, 0.7666], ["O", 0.9201, 0.0112, 0.9053], ["Al", 0.9806, 0.2993, 0.6701], ["Al", 0.1811, 0.6881, 0.516], ["Ga", 0.8943, 0.381, 0.8333], ["Al", 0.2444, 0.778, 0.9475], ["Al", 0.1198, 0.205, 0.8162], ["Al", 0.1821, 0.9945, 0.873], ["Al", 0.3793, 0.1864, 0.847], ["O", 0.5974, 0.9236, 0.6696], ["O", 0.5262, 0.6556, 0.9607], ["Al", 0.3554, 0.3749, 0.5329], ["Al", 0.9985, 0.4518, 0.6067], ["Al", 0.442, 0.5077, 0.6592], ["O", 0.4978, 0.6471, 0.5685], ["O", 0.6619, 0.2971, 0.5178], ["Al", 0.8147, 0.7176, 0.7203], ["O", 0.8097, 0.1884, 0.907], ["O", 0.2867, 0.477, 0.5648], ["O", 0.1277, 0.521, 0.641], ["O", 0.1769, 0.8203, 0.4879], ["O", 0.9073, 0.3637, 0.7713], ["Al", 0.9969, 0.871, 0.9073], ["Ga", 0.9999, 0.8484, 0.6838], ["O", 0.5832, 0.14, 0.9736], ["O", 0.1831, 0.3365, 0.7949], ["Al", 0.0892, 0.6746, 0.7555], ["Al", 0.334, 0.6179, 0.5756], ["O", 0.5496, 0.8538, 0.829], ["Al", 0.7093, 0.3047, 0.902], ["O", 0.2695, 0.247, 0.5205], ["O", 0.95, 0.5329, 0.9549], ["Ga", 0.6404, 0.6125, 0.5916], ["O", 0.5995, 0.5064, 0.6381], ["O", 0.0636, 0.3289, 0.4894], ["Al", 0.9749, 0.1672, 0.9024], ["O", 0.3686, 0.0832, 0.943], ["Al", 0.7269, 0.5581, 0.7888], ["O", 0.7386, 0.3427, 0.8482], ["Al", 0.7774, 0.3799, 0.5434], ["Ga", 0.872, 0.8574, 0.8056], ["Al", 0.2141, 0.1404, 0.557], ["Al", 0.7941, 0.3036, 0.7354], ["Al", 0.5069, 0.5206, 0.7675], ["O", 0.8948, 0.2096, 0.7046], ["O", 0.6559, 0.9881, 0.9152], ["O", 0.7059, 0.3779, 0.6959], ["Al", 0.0479, 0.7341, 0.5936], ["Al", 0.9706, 0.6247, 0.8486], ["Al", 0.7162, 0.0594, 0.7831], ["O", 0.3722, 0.9172, 0.4589], ["O", 0.425, 0.935, 0.6092], ["Al", 0.5121, 0.9346, 0.719], ["O", 0.5912, 0.6415, 0.7868], ["Al", 0.2402, 0.4818, 0.8], ["Al", 0.8918, 0.6732, 0.9405], ["Al", 0.6631, 0.5368, 0.697], ["O", 0.9763, 0.7187, 0.7213], ["O", 0.9263, 0.7249, 0.8898], ["O", 0.4525, 0.0605, 0.8688], ["O", 0.0586, 0.9124, 0.8514], ["O", 0.2967, 0.4915, 0.8491], ["O", 0.9319, 0.3661, 0.5638], ["O", 0.7144, 0.2909, 0.5918], ["Al", 0.8113, 0.821, 0.56], ["Al", 0.0655, 0.3601, 0.757], ["Al", 0.6417, 0.5715, 0.9286], ["O", 0.7619, 0.7787, 0.7701], ["Ga", 0.8981, 0.5892, 0.5304], ["O", 0.3142, 0.6741, 0.9135], ["Al", 0.428, 0.9109, 0.8574], ["O", 0.0353, 0.9886, 0.7043], ["Al", 0.1508, 0.7951, 0.831], ["Al", 0.2277, 0.5675, 0.8874], ["Al", 0.1892, 0.382, 0.6546], ["O", 0.3395, 0.6749, 0.5168], ["O", 0.6274, 0.0549, 0.4689], ["O", 0.0553, 0.1226, 0.5484], ["O", 0.8882, 0.413, 0.6474], ["O", 0.293, 0.01, 0.5378], ["O", 0.1555, 0.8848, 0.9219], ["O", 0.8549, 0.4639, 0.4953], ["O", 0.0583, 0.5966, 0.4999], ["Al", 0.4708, 0.6768, 0.9085], ["O", 0.4589, 0.7987, 0.7447], ["O", 0.3309, 0.2726, 0.8927], ["Al", 0.2452, 0.96, 0.4882], ["O", 0.6997, 0.1086, 0.835], ["Al", 0.4812, 0.0262, 0.6475], ["O", 0.4157, 0.0304, 0.6971], ["O", 0.2696, 0.1833, 0.6049], ["O", 0.5473, 0.0852, 0.5494], ["O", 0.6275, 0.4276, 0.783], ["O", 0.9451, 0.9462, 0.4847], ["O", 0.1801, 0.4724, 0.9292], ["O", 0.4807, 0.8342, 0.9011], ["Al", 0.7736, 0.0442, 0.8804], ["O", 0.5289, 0.8701, 0.5263], ["O", 0.1576, 0.069, 0.4641], ["O", 0.3575, 0.5596, 0.7717], ["O", 0.1011, 0.3514, 0.7025], ["O", 0.7731, 0.9653, 0.5429], ["Al", 0.6366, 0.8358, 0.878], ["O", 0.3492, 0.3775, 0.6535], ["O", 0.5604, 0.2548, 0.905], ["O", 0.6169, 0.9576, 0.7593], ["O", 0.3479, 0.618, 0.636], ["O", 0.951, 0.8064, 0.9611], ["O", 0.8634, 0.178, 0.5125], ["O", 0.8453, 0.5532, 0.8231], ["O", 0.5737, 0.6383, 0.479], ["O", 0.2379, 0.1166, 0.8339], ["O", 0.4609, 0.3205, 0.5707], ["O", 0.7769, 0.5658, 0.7358], ["Al", 0.4348, 0.9735, 0.5587], ["O", 0.4808, 0.2601, 0.8166], ["O", 0.9947, 0.2381, 0.8499], ["Al", 0.9665, 0.085, 0.7377], ["O", 0.0749, 0.3115, 0.6257], ["O", 0.0032, 0.2874, 0.9415], ["O", 0.9915, 0.4705, 0.8711], ["Al", 0.635, 0.9905, 0.5186], ["Al", 0.4893, 0.7156, 0.5173], ["O", 0.8048, 0.7213, 0.5173], ["O", 0.9711, 0.5976, 0.584], ["O", 0.7766, 0.8917, 0.8529], ["O", 0.4025, 0.3511, 0.9692], ["O", 0.6819, 0.6886, 0.6841], ["O", 0.1286, 0.6597, 0.8594], ["Ga", 0.7292, 0.3744, 0.6384], ["Al", 0.3296, 0.7079, 0.7501], ["O", 0.4017, 0.4199, 0.4834], ["O", 0.5173, 0.1704, 0.6286], ["O", 0.1613, 0.6804, 0.9798], ["O", 0.5006, 0.5081, 0.9043], ["O", 0.1852, 0.1733, 0.9824], ["Al", 0.5878, 0.2318, 0.5648], ["O", 0.7043, 0.2081, 0.7643], ["O", 0.2089, 0.7558, 0.7813], ["Al", 0.4466, 0.3651, 0.9148], ["O", 0.1883, 0.7029, 0.5721], ["Al", 0.2536, 0.1852, 0.9317], ["O", 0.095, 0.7653, 0.6455], ["Al", 0.3954, 0.2578, 0.6172], ["Al", 0.0289, 0.4345, 0.924], ["Al", 0.5201, 0.098, 0.9212], ["O", 0.6325, 0.6814, 0.8876], ["Al", 0.2012, 0.6512, 0.6576], ["O", 0.7484, 0.5211, 0.5662], ["Al", 0.9897, 0.2581, 0.5295], ["O", 0.8659, 0.0064, 0.7739], ["O", 0.133, 0.1178, 0.9039], ["Al", 0.598, 0.8005, 0.7801], ["O", 0.7518, 0.6456, 0.9592], ["O", 0.8376, 0.837, 0.6783], ["Al", 0.9191, 0.0351, 0.5268], ["O", 0.7162, 0.4301, 0.9349], ["O", 0.2793, 0.8844, 0.8488], ["O", 0.2231, 0.6716, 0.7112], ["O", 0.9937, 0.7403, 0.8047], ["O", 0.9553, 0.8438, 0.5756]]}, "structure_after_r2scan": {"lattice_angstrom": [[11.355, 0.0, 0.0], [0.0, 11.355, 0.0], [0.0, 0.0, 31.809]], "sites_fractional": [["Ga", 0.0162, 0.0006, 0.4386], ["In", 0.2172, 0.2469, 0.4566], ["Ga", 0.0019, 0.4653, 0.4636], ["In", 0.2676, 0.7708, 0.4301], ["Ga", 0.497, 0.997, 0.4334], ["In", 0.7269, 0.2156, 0.4596], ["Ga", 0.4955, 0.4974, 0.451], ["In", 0.7302, 0.7109, 0.4537], ["P", 0.1113, 0.3758, 0.4031], ["P", 0.3832, 0.1464, 0.4037], ["P", 0.1107, 0.874, 0.3911], ["P", 0.391, 0.6166, 0.4], ["P", 0.6198, 0.3692, 0.4089], ["P", 0.8836, 0.1339, 0.4046], ["P", 0.6213, 0.8587, 0.4019], ["P", 0.89, 0.6173, 0.4089], ["Ga", 0.998, 0.2519, 0.3577], ["In", 0.2586, 0.0128, 0.3566], ["Ga", 0.9888, 0.7403, 0.3565], ["In", 0.2458, 0.4957, 0.3571], ["Ga", 0.5037, 0.2571, 0.3585], ["In", 0.7538, 0.0005, 0.3591], ["Ga", 0.5026, 0.7471, 0.3556], ["In", 0.7519, 0.4982, 0.3612], ["P", 0.1144, 0.125, 0.3123], ["P", 0.3856, 0.375, 0.3123], ["P", 0.1144, 0.625, 0.3123], ["P", 0.3856, 0.875, 0.3123], ["P", 0.6144, 0.125, 0.3123], ["P", 0.8856, 0.375, 0.3123], ["P", 0.6144, 0.625, 0.3123], ["P", 0.8856, 0.875, 0.3123], ["Ga", 0.0, 0.0, 0.2677], ["In", 0.25, 0.25, 0.2677], ["Ga", 0.0, 0.5, 0.2677], ["In", 0.25, 0.75, 0.2677], ["Ga", 0.5, 0.0, 0.2677], ["In", 0.75, 0.25, 0.2677], ["Ga", 0.5, 0.5, 0.2677], ["In", 0.75, 0.75, 0.2677], ["P", 0.1144, 0.375, 0.2231], ["P", 0.3856, 0.125, 0.2231], ["P", 0.1144, 0.875, 0.2231], ["P", 0.3856, 0.625, 0.2231], ["P", 0.6144, 0.375, 0.2231], ["P", 0.8856, 0.125, 0.2231], ["P", 0.6144, 0.875, 0.2231], ["P", 0.8856, 0.625, 0.2231], ["Ga", 0.0, 0.25, 0.1785], ["In", 0.25, 0.0, 0.1785], ["Ga", 0.0, 0.75, 0.1785], ["In", 0.25, 0.5, 0.1785], ["Ga", 0.5, 0.25, 0.1785], ["In", 0.75, 0.0, 0.1785], ["Ga", 0.5, 0.75, 0.1785], ["In", 0.75, 0.5, 0.1785], ["P", 0.1144, 0.125, 0.1339], ["P", 0.3856, 0.375, 0.1339], ["P", 0.1144, 0.625, 0.1339], ["P", 0.3856, 0.875, 0.1339], ["P", 0.6144, 0.125, 0.1339], ["P", 0.8856, 0.375, 0.1339], ["P", 0.6144, 0.625, 0.1339], ["P", 0.8856, 0.875, 0.1339], ["Ga", 0.995, 0.003, 0.0881], ["In", 0.244, 0.2557, 0.0891], ["Ga", 0.0013, 0.5001, 0.0907], ["In", 0.248, 0.7507, 0.089], ["Ga", 0.5045, 0.9976, 0.0898], ["In", 0.7524, 0.2474, 0.0863], ["Ga", 0.5026, 0.4977, 0.0891], ["In", 0.7472, 0.7522, 0.0871], ["P", 0.1109, 0.3818, 0.0422], ["P", 0.3911, 0.1305, 0.0512], ["P", 0.1235, 0.8941, 0.046], ["P", 0.3737, 0.6089, 0.0464], ["P", 0.6218, 0.3801, 0.0416], ["P", 0.8796, 0.1168, 0.0342], ["P", 0.6077, 0.8734, 0.0387], ["P", 0.8929, 0.624, 0.0474], ["Ga", 0.0299, 0.2312, 0.9991], ["In", 0.2786, 0.0072, 0.0012], ["Ga", 0.0247, 0.7473, 0.0092], ["In", 0.2445, 0.4989, 0.9915], ["Ga", 0.4902, 0.2539, 0.0037], ["In", 0.708, 0.0194, 0.987], ["Ga", 0.4681, 0.7474, 0.0034], ["In", 0.7806, 0.4859, 0.9971], ["Al", 0.6877, 0.8068, 0.655], ["O", 0.4955, 0.5103, 0.7109], ["Al", 0.6158, 0.2646, 0.8122], ["O", 0.0899, 0.5116, 0.7732], ["O", 0.7041, 0.7574, 0.6012], ["O", 0.3403, 0.8357, 0.9813], ["O", 0.0381, 0.17, 0.7687], ["O", 0.901, 0.0018, 0.9065], ["Al", 0.9679, 0.2884, 0.6717], ["Al", 0.1751, 0.6861, 0.5165], ["Ga", 0.8768, 0.3708, 0.8347], ["Al", 0.2307, 0.7712, 0.9489], ["Al", 0.102, 0.1932, 0.8185], ["Al", 0.1649, 0.9842, 0.8745], ["Al", 0.3623, 0.1759, 0.8477], ["O", 0.5827, 0.9087, 0.6714], ["O", 0.5094, 0.6458, 0.9614], ["Al", 0.3503, 0.3687, 0.5335], ["Al", 0.9892, 0.4402, 0.608], ["Al", 0.4312, 0.497, 0.6594], ["O", 0.4911, 0.6416, 0.5695], ["O", 0.6583, 0.2948, 0.5161], ["Al", 0.7997, 0.7056, 0.7216], ["O", 0.7901, 0.1785, 0.9088], ["O", 0.2833, 0.4718, 0.5649], ["O", 0.1186, 0.5074, 0.6424], ["O", 0.1735, 0.8174, 0.488], ["O", 0.8911, 0.3529, 0.7725], ["Al", 0.9798, 0.8622, 0.9088], ["Ga", 0.9872, 0.8342, 0.6856], ["O", 0.5694, 0.1325, 0.9736], ["O", 0.1666, 0.3242, 0.7975], ["Al", 0.0725, 0.6608, 0.7575], ["Al", 0.3269, 0.6129, 0.5763], ["O", 0.5308, 0.8417, 0.8299], ["Al", 0.6911, 0.2964, 0.9034], ["O", 0.265, 0.2412, 0.5211], ["O", 0.9342, 0.5266, 0.9555], ["Ga", 0.6338, 0.6035, 0.5922], ["O", 0.5891, 0.4948, 0.6384], ["O", 0.0618, 0.3285, 0.4901], ["Al", 0.956, 0.1582, 0.904], ["O", 0.3526, 0.0747, 0.9434], ["Al", 0.7102, 0.546, 0.7898], ["O", 0.7212, 0.3318, 0.8494], ["Al", 0.7737, 0.3737, 0.5431], ["Ga", 0.854, 0.8464, 0.8067], ["Al", 0.2083, 0.1338, 0.5568], ["Al", 0.7799, 0.2911, 0.7366], ["Al", 0.4913, 0.5066, 0.7681], ["O", 0.8818, 0.1977, 0.7057], ["O", 0.6371, 0.9786, 0.915], ["O", 0.6949, 0.3659, 0.6962], ["Al", 0.0401, 0.7231, 0.595], ["Al", 0.9511, 0.6155, 0.8505], ["Al", 0.6985, 0.0483, 0.784], ["O", 0.3688, 0.9146, 0.4581], ["O", 0.418, 0.9267, 0.6087], ["Al", 0.4948, 0.9201, 0.7201], ["O", 0.5743, 0.6288, 0.7873], ["Al", 0.2244, 0.4691, 0.8014], ["Al", 0.8737, 0.6665, 0.942], ["Al", 0.6502, 0.5238, 0.6975], ["O", 0.9609, 0.7043, 0.723], ["O", 0.9061, 0.7175, 0.891], ["O", 0.4347, 0.05, 0.8696], ["O", 0.0411, 0.903, 0.8527], ["O", 0.2805, 0.4853, 0.8502], ["O", 0.9255, 0.3565, 0.5645], ["O", 0.7051, 0.2822, 0.5911], ["Al", 0.8046, 0.8154, 0.5609], ["Al", 0.0499, 0.3467, 0.7591], ["Al", 0.6254, 0.5624, 0.93], ["O", 0.7445, 0.7674, 0.7709], ["Ga", 0.8928, 0.5842, 0.531], ["O", 0.298, 0.6649, 0.9149], ["Al", 0.41, 0.9002, 0.8584], ["O", 0.021, 0.9732, 0.7076], ["Al", 0.132, 0.7845, 0.8327], ["Al", 0.2104, 0.5597, 0.8886], ["Al", 0.1784, 0.3677, 0.6564], ["O", 0.3335, 0.671, 0.5176], ["O", 0.6234, 0.0527, 0.4694], ["O", 0.0498, 0.1168, 0.5475], ["O", 0.8766, 0.4012, 0.6478], ["O", 0.29, 0.0058, 0.5374], ["O", 0.1391, 0.8755, 0.923], ["O", 0.8519, 0.4584, 0.496], ["O", 0.0527, 0.5947, 0.5007], ["Al", 0.4547, 0.6666, 0.9092], ["O", 0.4423, 0.7845, 0.7458], ["O", 0.3133, 0.2627, 0.8932], ["Al", 0.2422, 0.9569, 0.4877], ["O", 0.6808, 0.1002, 0.8355], ["Al", 0.4673, 0.0139, 0.6492], ["O", 0.3978, 0.0139, 0.698], ["O", 0.261, 0.1756, 0.6052], ["O", 0.5439, 0.0798, 0.5497], ["O", 0.6124, 0.4151, 0.7837], ["O", 0.9403, 0.9427, 0.4836], ["O", 0.1645, 0.464, 0.9301], ["O", 0.4638, 0.8242, 0.9021], ["Al", 0.755, 0.0352, 0.8809], ["O", 0.5246, 0.8651, 0.5262], ["O", 0.1559, 0.0664, 0.4635], ["O", 0.3416, 0.5441, 0.7722], ["O", 0.088, 0.3391, 0.7045], ["O", 0.7699, 0.9604, 0.5427], ["Al", 0.6189, 0.8261, 0.8788], ["O", 0.3387, 0.3669, 0.6542], ["O", 0.5422, 0.2462, 0.9052], ["O", 0.5989, 0.9459, 0.7605], ["O", 0.3377, 0.6095, 0.6373], ["O", 0.9358, 0.7986, 0.9623], ["O", 0.86, 0.1759, 0.511], ["O", 0.8276, 0.5436, 0.8243], ["O", 0.5682, 0.6338, 0.4797], ["O", 0.2205, 0.105, 0.8356], ["O", 0.4546, 0.3096, 0.5714], ["O", 0.7612, 0.5543, 0.737], ["Al", 0.4307, 0.9686, 0.5588], ["O", 0.4633, 0.2489, 0.8168], ["O", 0.976, 0.2277, 0.8515], ["Al", 0.9516, 0.0728, 0.7396], ["O", 0.0634, 0.2988, 0.6278], ["O", 0.9858, 0.2795, 0.9426], ["O", 0.9736, 0.4611, 0.8724], ["Al", 0.6311, 0.9854, 0.5185], ["Al", 0.4838, 0.7103, 0.5181], ["O", 0.7982, 0.7154, 0.5183], ["O", 0.9648, 0.5862, 0.585], ["O", 0.7571, 0.8834, 0.853], ["O", 0.3885, 0.3463, 0.9697], ["O", 0.6708, 0.675, 0.6839], ["O", 0.1087, 0.6513, 0.8619], ["Ga", 0.7179, 0.361, 0.6388], ["Al", 0.3131, 0.6941, 0.7519], ["O", 0.3983, 0.412, 0.4837], ["O", 0.5046, 0.1578, 0.6331], ["O", 0.1495, 0.673, 0.9813], ["O", 0.484, 0.4993, 0.9048], ["O", 0.1724, 0.1677, 0.9833], ["Al", 0.5833, 0.2288, 0.5608], ["O", 0.6881, 0.1967, 0.7649], ["O", 0.1925, 0.7399, 0.7837], ["Al", 0.4286, 0.3568, 0.9149], ["O", 0.1809, 0.6969, 0.5729], ["Al", 0.2363, 0.1753, 0.9323], ["O", 0.0834, 0.751, 0.6474], ["Al", 0.3887, 0.2464, 0.618], ["Al", 0.013, 0.4266, 0.9253], ["Al", 0.5036, 0.089, 0.9218], ["O", 0.6171, 0.6722, 0.8888], ["Al", 0.1902, 0.638, 0.6594], ["O", 0.7414, 0.5134, 0.5665], ["Al", 0.9863, 0.2542, 0.5289], ["O", 0.8484, 0.9958, 0.7751], ["O", 0.1139, 0.1074, 0.9054], ["Al", 0.581, 0.7882, 0.7814], ["O", 0.7345, 0.6375, 0.9612], ["O", 0.8245, 0.8257, 0.68], ["Al", 0.913, 0.033, 0.5251], ["O", 0.6999, 0.4215, 0.9361], ["O", 0.2612, 0.8734, 0.85], ["O", 0.2077, 0.6579, 0.713], ["O", 0.9764, 0.7297, 0.806], ["O", 0.9476, 0.8324, 0.5777]]}, "definitions": "The barrier for holes is the channel's valence edge less the insulator's, and that for electrons is the insulator's conduction edge less the channel's. By our own rule, the glass's valence edge passes over one filled level for every 20 anions, which in oxides usually puts it 0.2 to 0.7 eV under the highest, and with nitrogen can put it further. Its conduction edge passes over up to as many empty levels that are spread over fewer than ten atoms.", "run_times": ["r²SCAN and HSE06 on the channel's crystal in our DFT code (8 atoms): 85 s on 16 vCPUs (Intel Xeon).", "melt, quench and vibrations of the glass with PET-MAD, 6 runs (125 atoms): 2,882 to 3,469 s each on 4 vCPUs (AMD EPYC).", "r²SCAN relaxation of the glass in our DFT code, 6 runs (125 atoms): 82 to 259 s each on 16 vCPUs (AMD EPYC).", "levels of the glass in our DFT code, once with HSE06 and twice with dielectric-dependent PBE0, 6 runs (125 atoms): 186 to 327 s each on 16 vCPUs (AMD EPYC).", "melt and quench of the insulator on the channel with PET-MAD, 10 runs (255 atoms): 590 to 1,757 s each on 16 vCPUs (AMD EPYC, Intel Xeon).", "r²SCAN relaxation of the stack in our DFT code, 10 runs (255 atoms): 200 to 694 s each on 16 vCPUs (AMD EPYC, Intel Xeon)."]}